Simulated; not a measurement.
{"formula": "VBO3", "space_group": "R-3c", "property": "dielectric response", "method": {"name": "PBEsol+U (U = 2.4 eV on V) perturbation theory, at 0 K, in its magnetic order", "program": "dft", "known_error": "In our tests of PBEsol on magnetic insulators, nearly all with a U, the electronic permittivity was typically 17% above the measured one (17 crystals, whose mean errors ran from 5 to 40%), and the static one typically 15% off, mostly too high, and at worst by about 43% (19, many measured at room temperature)."}, "notes": ["The indices and the reflectance, at normal incidence, hold well below the gap and above the vibrations, and the polarisability is by Clausius and Mossotti's relation. A single permittivity is a mean over directions, and the single index and the reflectance follow from the mean electronic permittivity. The principal indices are listed lowest first, and the birefringence is their spread.", "Tensors have x along a and y in the plane of a and b, and a Born tensor is that of the atom at its site's listed position, with a row for each direction of the field.", "The listed frequencies are harmonic, at Γ and transverse, with each degenerate set given once. Stability away from Γ wasn't calculated.", "The remaining notes are on the crystal's structure and ground state.", "The measured crystal that matches it was made under high pressure, and may be only metastable at normal pressure.", "In our tests on oxides, the gap in r²SCAN with a U missed measured ones by 0.5 eV on average, and was about as often too wide as too narrow.", "r²SCAN+U can choose the wrong magnetic order, or give one to a crystal that really has none."], "caution": "Some of these results are doubtful; see the notes after them.", "values": {"static_permittivity": 9.97, "electronic_permittivity": 5.06, "ionic_permittivity": 4.91, "refractive_index": 2.25, "principal_refractive_indices": [2.194, 2.277, 2.277], "birefringence": 0.084, "reflectance_below_the_gap": 0.148, "electronic_polarisability_Å3_per_formula_unit": 6.13, "static_permittivity_tensor": [[9.96, 0, 0], [0, 9.96, 0], [0, 0, 10.0]], "electronic_permittivity_tensor": [[5.19, 0, 0], [0, 5.19, 0], [0, 0, 4.81]], "born_charges_e": [{"site": "V", "mean": 3.64, "tensor": [[3.59, 0, 0], [0, 3.59, 0], [0, 0, 3.73]]}, {"site": "B", "mean": 2.37, "tensor": [[3.07, 0, 0], [0, 3.07, 0], [0, 0, 0.99]]}, {"site": "O", "mean": -2.0, "tensor": [[-2.57, 0, 0], [0, -1.86, -0.69], [0, -0.67, -1.58]]}], "infrared_active_frequencies_cm-1": [240, 293, 319, 437, 443, 645, 667, 1202], "permittivity_that_each_adds": [0.25, 0.91, 0.08, 1.89, 0.42, 0.22, 0.39, 0.75], "other_optical_frequencies_cm-1": [266, 345, 366, 389, 495, 622, 704, 910, 926, 1198], "highest_polar_longitudinal_frequency_cm-1": 1336}, "structure": {"cell": {"a": 4.628, "c": 14.55}, "sites": [["V", "6b", 0, 0, 0], ["B", "6a", 0, 0, 0.25], ["O", "18e", 0.2976, 0, 0.25]], "relaxed_in": "r²SCAN+U (U = 1 eV on V)", "starting_structure": "a measured one from the Crystallography Open Database"}, "ground_state": {"method": "r²SCAN+U", "program": "dft", "energy_above_hull_meV_per_atom": 0, "magnetic_order": "ferromagnetic"}, "notes_on_the_results": {"notes": ["Perturbation theory here doesn't take r²SCAN+U with spin, so the crystal was relaxed again in PBEsol+U, with a U of 2.4 eV on V. These results are for that crystal, and the structure that is given is the one from which it began. The new cell is 0.7% smaller, and its gap on the k-mesh is 1.18 eV.", "Of the 4.91 that the ions add to the mean permittivity, 1.89 comes from the vibration at 437 cm⁻¹ (kinetic energy 47% O and 45% V), 0.91 from that at 293 cm⁻¹ (59% O and 37% V) and 0.75 from that at 1202 cm⁻¹ (74% B and 25% O). The lowest vibration that adds 0.1 or more is at 240 cm⁻¹ (76% O and 24% V), and adds 0.25. The polar vibrations' mean frequency, weighted by what each adds and taken over inverse squares, is 407 cm⁻¹.", "The lowest optical vibration's kinetic energy is 76% O and 24% V, and the highest one's 74% B and 25% O.", "With so narrow a gap the electronic permittivity can be far off.", "The structure's symmetry forbids piezoelectricity."]}, "run_times": {"this_property": ["PBEsol+U single point, 5 runs (10 atoms, spin-polarised): from 2 s (4×4×4 k-mesh, light settings) to 6 s (100 k-points) on 4 vCPUs (AMD EPYC), summing to 18 s.", "PBEsol+U search for the lowest filling of the orbitals, 2 runs (10 atoms, 25 k-points, spin-polarised, light settings): 1 to 4 s each on 4 vCPUs (AMD EPYC).", "PBEsol+U relaxation (10 atoms, 100 k-points, spin-polarised, 4 steps): 14 s on 4 vCPUs (AMD EPYC).", "PBEsol+U single point with band energies, 3 runs (10 atoms, 448 k-points, spin-polarised): from 7 s (bands at 22 k-points) to 9 s (bands at 19 k-points) on 4 vCPUs (AMD EPYC), summing to 25 s.", "PBEsol+U DFPT Γ-point phonons, permittivity and Born charges with their ground state (10 atoms, 245 k-points, 384-point k-mesh for the field's response in a reduced basis, spin-polarised): 1.9 min on 16 vCPUs (AMD EPYC).", "Together these used 35 vCPU-minutes."]}}